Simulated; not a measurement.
{"formula": "NaNO", "space_group": "P2_1/c", "property": "point defect", "of": {"defect": "C on O's site", "site": ["O", "4e", 0.2704, 0.5495, 0.1783]}, "method": {"name": "r²SCAN supercell at one k-point, searched from several starting structures in PBEsol, corrected for its size, and set against HSE06's band edges", "program": "VASP 6.6.1, with our DFT code for the band edges and the permittivity, our DFT code for the search for higher spins, and pydefect 0.10.1 for the correction", "known_error": "Twenty-four acceptors' levels were 0.26 eV from measured ones on average, and mostly too deep; formation energies were 0.5 eV off for Schottky and Frenkel pairs, nearly all in halides, and a like calculation of neutral oxygen vacancies was 0.8 eV off."}, "notes": ["The remaining notes are on the crystal's structure and ground state.", "The gap in r²SCAN is typically 20 to 30% too narrow, by our tests."], "caution": "Some of these results are doubtful; see the notes after them.", "structure": {"cell": {"a": 5.087, "b": 9.138, "c": 6.034, "beta": 98.73}, "sites": [["Na", "4e", 0.1808, 0.0644, 0.2811], ["Na", "4e", 0.2886, 0.7487, 0.9356], ["N", "4e", 0.2837, 0.1715, 0.8435], ["N", "4e", 0.4043, 0.0716, 0.7528], ["O", "4e", 0.0271, 0.1526, 0.8626], ["O", "4e", 0.2704, 0.5495, 0.1783]], "relaxed_in": "r²SCAN", "starting_structure": "a calculated one from the Open Quantum Materials Database"}, "values": {"host_band_gap_eV": 4.89, "stable_charges": [2, 1, 0, -1], "transition_levels": [{"charges": "+2/+1", "above_valence_band_eV": 0.3, "below_conduction_band_eV": 4.59}, {"charges": "+1/0", "above_valence_band_eV": 1.34, "below_conduction_band_eV": 3.56}, {"charges": "0/-1", "above_valence_band_eV": 3.77, "below_conduction_band_eV": 1.13}], "formation_energy_with_fermi_level_at_valence_band_top_eV": {"+2": 5.97, "+1": 6.27, "0": 7.61, "-1": 11.38, "-2": 16.51}, "formation_energy_with_fermi_level_in_mid_gap_eV": 7.61, "growth_for_these_energies": {"chemical_potentials_from_elements_at_0_K_eV": {"C": -4.71, "O": -1.24}, "in_equilibrium_with": ["the phases into which the crystal would decompose, in its place", "solid Na₂O from the Materials Project", "solid Na₃NO₄ from the Materials Project", "solid Na₂CO₃ from the Materials Project"]}, "unpaired_electrons": {"+2": 0, "+1": 1, "0": 0, "-1": 1}}, "ground_state": {"method": "r²SCAN", "program": "our DFT code", "energy_above_hull_meV_per_atom": 72, "magnetic_order": "none"}, "notes_on_the_results": {"notes": ["Charges from +2 to −2 were calculated, in a supercell of 96 atoms whose images lie 11.0 Å apart. There, at one mean-value k-point, away from Γ, VASP relaxed 17 defect structures with PBEsol, and then, with r²SCAN, the best at each charge that the defect held. A relaxation stops, often at its first step in the second functional, once it is predicted to gain under 4 meV more in the first or 8 meV in the second, and that gain is counted. One that runs out of steps may have up to 50 meV left. The size correction (after Kumagai and Oba) uses a static permittivity of 5.4 to 9.2 by axis. Of two sites it is on the one that is lowest at a charge of −2, by 0.15 eV in PBEsol. Its other charges were started only there, and on another site its levels may differ.", "Aligned by the mean electrostatic potential, HSE06's valence-band top lies 0.60 eV below r²SCAN's, and its conduction-band bottom 0.52 eV above r²SCAN's, whose gap is 3.77 eV with the supercell's settings. Unless it is said below, a deep level stays put while those edges move, so its depth changes by that edge's shift.", "At a charge of −1, with one unpaired electron and 71% of the atoms' spin on one C, it has 1 N at 1.29 Å, where O had 1 N at 1.34 Å. At a charge of 0, it has 1 N at 1.20 Å, where O had 1 N at 1.34 Å, and lies 0.4 Å off the site. At a charge of +1, with one unpaired electron and 87% of the atoms' spin on one N, one O and one C, it has 1 N at 1.18 Å, where O had 1 N at 1.34 Å, and lies 0.4 Å off the site. At a charge of +2, it has 2 N at 1.36 to 1.41 Å and 1 O at 1.42 Å, where O had 1 N at 1.34 Å, and lies 1.7 Å off the site, and one O atom has moved 1.0 Å off its site.", "By these energies the crystal can't form from N₂ and O₂ at 1000 K and 1 bar (−1.03 eV for N and −1.10 eV for O), so, of the growths that its competing phases allow, the one that needs the least of those gases is taken, whether or not it is the best. These energies put the crystal 68 meV per atom above its competing phases of other formulas, so it is taken as level with them, which narrows the chemical potentials' range or fixes them.", "Where a closed shell's last filled and first empty orbitals lay close in energy and were at least partly localised, our DFT code relaxed it in r²SCAN both without spin and as a triplet. For the charge of −2, where they lay 0.23 eV apart, the triplet puts an electron into the conduction band, and so isn't counted as a state of the defect; its total energy is 0.08 eV lower than the closed shell's. With the true, wider gap the defect might hold such a triplet, so the spin at −2 is unsure in r²SCAN. No state with opposed spins and no net moment was sought.", "Not every starting structure settled in the search for a distortion that traps a hole at a charge of −2, so a lower state at a charge of −1 may have been missed.", "These further numbers aren't settled. At a charge of −1 the search for a trapped hole found one that is bound by 4.79 eV, but its level reached the gap's other edge, where this method can't follow it.", "No growth is in equilibrium with so unstable a crystal. Its own atoms' chemical potentials are on average 0.07 eV higher than those that are used, and one element's may be many times that, which would shift the formation energies, but not the levels.", "The level (+2/+1) lies inside r²SCAN's own valence band, and would leave the gap if it moved with that edge to HSE06's. By this method, the last hole at a charge of +2 is bound hardly more deeply, if at all, than one that traps itself in the perfect crystal, which gains 1.04 eV with its self-interaction avoided. So it may belong or pass to the host, and that charge may not be stable. By this method, the last electron at a charge of −1 is bound hardly more deeply, if at all, than one that traps itself in the perfect crystal, which gains 1.50 eV with its self-interaction avoided. So it may belong or pass to the host, and that charge may not be stable. Only the nearest neighbours are listed, so longer bonds may be left out. HSE06 often makes so wide a gap too narrow, by a few tenths of an eV or, in the widest, by over 2 eV, so levels may lie further from one edge or both than is given, and one just inside the true gap may be missed. The edges' error also passes into the formation energies of charged states, and of those with a shallow or localised carrier.", "With two or more holes, this defect may have a lower structure than the search found, since the atoms around it can then bond or move in more ways than were tried. So the values that this is likeliest to change aren't given, and the others are for the structures that were found."]}, "run_times": {"this_property": ["Our DFT code, r²SCAN single point (24 atoms, 40 k-points): 12 s on 4 vCPUs (AMD EPYC).", "Our DFT code, HSE06 single point with band energies (24 atoms, 24 k-points, bands at 2 k-points): 62 s on 16 vCPUs (AMD EPYC).", "Our DFT code, r²SCAN single point with band energies (24 atoms, 84 k-points, bands at 4 k-points): 8 s on 16 vCPUs (AMD EPYC).", "Our DFT code, r²SCAN DFPT Γ-point phonons, permittivity and Born charges with their ground state (24 atoms, 40 k-points, further k-points of its own for the field's response): 38 s on 16 vCPUs (AMD EPYC).", "pydefect, finite-size charge corrections, 37 runs: 2 to 5 s each on 4 vCPUs, summing to 1.7 min.", "Our DFT code, r²SCAN relaxation of a supercell's atoms, to compare its spins, 2 runs (96 atoms, 1 k-point): 3.8 min (4 steps) and 16 min (spin-polarised, 8 steps) on 4 vCPUs (Intel Xeon).", "Its runs, timed or not, include those on the perfect crystal, and any on an element, but not those behind its hull of competing phases."]}}